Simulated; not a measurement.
{"material": "amorphous Sn₀.₉La₀.₁O₁.₉₅ on SiGe", "family": "amorphous insulators on silicon, germanium and other cubic channels", "design": {"channel": "SiGe", "host": "Sn", "guest": "La", "share": 0.1, "nitrogen": 0}, "what": "one periodic stack of amorphous Sn₀.₉La₀.₁O₁.₉₅ and SiGe(001), with two interfaces", "formula": "La4Sn38Ge44O98Si44", "method": "A stack is periodic, with two abrupt interfaces on SiGe(001), and has no native oxide, interlayer, hydrogen or fixed charge. The insulator has just enough extra anions to take the electrons of the faces' cut bonds. The channel is an unstrained, ordered cell of eight atoms, and not a random alloy. The insulator was melted and quenched between the faces by the learned potential PET-MAD, with every mass set to 25 u, under restraints that keep the channel whole, its back bonds free of anions, the anions apart and the film unpolarised. Then r²SCAN relaxed it for up to about eight steps at one k-point, with the channel's inner planes held, and lined up the two sides by the potentials at their atoms. The insulator's edges are medians over 6 cells of the glass alone, which PET-MAD quenched and r²SCAN relaxed. They are from PBE0 with 1/ε∞ of exact exchange, in one snapshot of PET-MAD's zero-point and 300 K vibrations. The channel's edges are HSE06's at r²SCAN's lattice, with the valence edge raised as spin–orbit coupling raises r²SCAN's. The code is our DFT code, but for the channel's lattice and spin–orbit shift and the glass's ε∞, which are VASP's.", "check_against_measurements": {"summary": "This method failed its check, against internal photoemission from one group on 12 channels and photoemission from seven groups on silicon. Between channels, a change in the insulator's conduction edge over the channel's valence edge was 0.68 eV off (root mean square), where 0.5 was allowed and predicting no change gives 0.70. A change of insulator was 0.69 eV off for electrons, against 0.64, and 0.87 for holes, against 0.92. Without silica, both were about twice as far off as predicting no change. Against internal photoemission, the conduction edges of insulators other than silica lay 0.5 eV too low on silicon, on average, and 0.5 eV too high on germanium. Barriers for holes were 0.7 eV too high on average, and Al₂O₃'s and HfO₂'s on silicon 0.9 to 2.3 eV too high. Nine of the alloy channels weren't compared, SiGe among them. The channel's gap, which the barrier for electrons subtracts, is unchecked, as are the density, the permittivity and the bonds.", "properties": {}}, "caveats": ["The potential feels no long-range field, and it sets where the ions near the interface end up, and so the interface's dipole. Melting eight pairs again in r²SCAN moved their mean barriers by up to 0.7 eV, and the standard errors leave that out.", "A stack has a gap if r²SCAN gives it over 0.3 eV at its one k-point. The others are averaged in, and the mean is unsound if they are the majority.", "By our own rule, a cell is partly crystallised if its cations' strongest Bragg peak is over half a perfect crystal's. Glassy ones have 0.15 to 0.4 of it, and some lie between.", "The hybrid's gaps of these glasses can miss those of real films by about 2 eV either way. Silica's is 9.9 eV against a measured 8.9 (Afanas'ev and Stesmans, 2000)."], "this_stack": {"electron_barrier_ev": -1.091, "hole_barrier_ev": 3.571, "r2scan_gap_at_one_k_point_ev": 0.469}, "mean_of_all_stacks": {"electron_barrier_ev": -0.892, "hole_barrier_ev": 3.372, "percent_with_a_gap": 50.0}, "partly_crystallised": false, "strongest_bragg_peak_of_the_cations": 0.242, "mean_atom_of_the_channel_faces": {"bonds_to_insulator_anions": 2.312, "bonds_to_insulator_cations": 0.0, "bonds_along_the_face": 0.0, "share_with_under_four_bonds": 0.0}, "largest_force_left_ev_angstrom": 0.047, "quench_ps": 14.1, "structure_from_learned_potential": {"lattice_angstrom": [[11.106, 0.0, 0.0], [0.0, 11.106, 0.0], [0.0, 0.0, 32.352]], "sites_fractional": [["Si", 0.9803, 0.972, 0.433], ["Ge", 0.2734, 0.2586, 0.4215], ["Si", 0.066, 0.4923, 0.4453], ["Ge", 0.2473, 0.7157, 0.4274], ["Si", 0.5248, 0.9988, 0.4344], ["Ge", 0.7335, 0.2169, 0.4312], ["Si", 0.4847, 0.4632, 0.4364], ["Ge", 0.7771, 0.7488, 0.4252], ["Si", 0.119, 0.3749, 0.3859], ["Ge", 0.3931, 0.1086, 0.3864], ["Si", 0.1301, 0.8741, 0.3908], ["Ge", 0.3939, 0.6072, 0.3865], ["Si", 0.6221, 0.3667, 0.3898], ["Ge", 0.8845, 0.118, 0.3878], ["Si", 0.6239, 0.867, 0.3871], ["Ge", 0.8947, 0.606, 0.3843], ["Si", 0.0006, 0.2478, 0.3443], ["Ge", 0.2477, 0.9989, 0.3452], ["Si", 0.0078, 0.7513, 0.3443], ["Ge", 0.2469, 0.5002, 0.3436], ["Si", 0.5044, 0.2473, 0.344], ["Ge", 0.7479, 0.9984, 0.3444], ["Si", 0.503, 0.746, 0.344], ["Ge", 0.7445, 0.4952, 0.3451], ["Si", 0.1223, 0.125, 0.3004], ["Ge", 0.3778, 0.375, 0.3004], ["Si", 0.1223, 0.625, 0.3004], ["Ge", 0.3778, 0.875, 0.3004], ["Si", 0.6223, 0.125, 0.3004], ["Ge", 0.8778, 0.375, 0.3004], ["Si", 0.6223, 0.625, 0.3004], ["Ge", 0.8778, 0.875, 0.3004], ["Si", 0.0027, 0.0, 0.2575], ["Ge", 0.2472, 0.25, 0.2575], ["Si", 0.0027, 0.5, 0.2575], ["Ge", 0.2472, 0.75, 0.2575], ["Si", 0.5027, 0.0, 0.2575], ["Ge", 0.7472, 0.25, 0.2575], ["Si", 0.5027, 0.5, 0.2575], ["Ge", 0.7472, 0.75, 0.2575], ["Si", 0.1223, 0.375, 0.2146], ["Ge", 0.3778, 0.125, 0.2146], ["Si", 0.1223, 0.875, 0.2146], ["Ge", 0.3778, 0.625, 0.2146], ["Si", 0.6223, 0.375, 0.2146], ["Ge", 0.8778, 0.125, 0.2146], ["Si", 0.6223, 0.875, 0.2146], ["Ge", 0.8778, 0.625, 0.2146], ["Si", 0.0027, 0.25, 0.1716], ["Ge", 0.2472, 0.0, 0.1716], ["Si", 0.0027, 0.75, 0.1716], ["Ge", 0.2472, 0.5, 0.1716], ["Si", 0.5027, 0.25, 0.1716], ["Ge", 0.7472, 0.0, 0.1716], ["Si", 0.5027, 0.75, 0.1716], ["Ge", 0.7472, 0.5, 0.1716], ["Si", 0.1223, 0.125, 0.1287], ["Ge", 0.3778, 0.375, 0.1287], ["Si", 0.1223, 0.625, 0.1287], ["Ge", 0.3778, 0.875, 0.1287], ["Si", 0.6223, 0.125, 0.1287], ["Ge", 0.8778, 0.375, 0.1287], ["Si", 0.6223, 0.625, 0.1287], ["Ge", 0.8778, 0.875, 0.1287], ["Si", 0.0024, 0.0048, 0.0863], ["Ge", 0.2486, 0.2419, 0.0832], ["Si", 0.0073, 0.4987, 0.0861], ["Ge", 0.2508, 0.7443, 0.0842], ["Si", 0.5045, 1.0, 0.085], ["Ge", 0.7418, 0.2522, 0.0838], ["Si", 0.4971, 0.5057, 0.0846], ["Ge", 0.7438, 0.7512, 0.0853], ["Si", 0.1167, 0.3696, 0.0406], ["Ge", 0.3977, 0.1345, 0.04], ["Si", 0.1264, 0.8794, 0.0455], ["Ge", 0.3885, 0.6349, 0.0365], ["Si", 0.6087, 0.3793, 0.0407], ["Ge", 0.8829, 0.1328, 0.0424], ["Si", 0.6142, 0.8692, 0.0401], ["Ge", 0.8847, 0.6284, 0.0464], ["Si", 0.9738, 0.3345, 0.9861], ["Ge", 0.2734, 0.985, 0.0011], ["Si", 0.9822, 0.7774, 0.006], ["Ge", 0.2709, 0.4764, 0.9967], ["Si", 0.5041, 0.2991, 0.9801], ["Ge", 0.7685, 0.9836, 0.9994], ["Si", 0.4888, 0.777, 0.9799], ["Ge", 0.75, 0.5132, 0.0029], ["O", 0.5749, 0.3851, 0.9456], ["Sn", 0.7485, 0.8457, 0.6545], ["O", 0.363, 0.2043, 0.5373], ["O", 0.9995, 0.0187, 0.5672], ["O", 0.4725, 0.3234, 0.6252], ["O", 0.0983, 0.3973, 0.7244], ["Sn", 0.1965, 0.5893, 0.5246], ["Sn", 0.9199, 0.8392, 0.7858], ["O", 0.6339, 0.6548, 0.7906], ["O", 0.8241, 0.8028, 0.901], ["O", 0.8188, 0.9461, 0.8261], ["O", 0.9272, 0.8982, 0.6519], ["O", 0.3772, 0.3923, 0.6929], ["O", 0.7995, 0.2438, 0.4787], ["O", 0.9711, 0.4092, 0.8678], ["O", 0.0505, 0.7249, 0.9659], ["Sn", 0.7172, 0.8068, 0.536], ["O", 0.4266, 0.572, 0.8295], ["O", 0.7496, 0.04, 0.9463], ["Sn", 0.2964, 0.7593, 0.6137], ["O", 0.5233, 0.5826, 0.5951], ["Sn", 0.0174, 0.7845, 0.9102], ["O", 0.0938, 0.8728, 0.8027], ["O", 0.6024, 0.1105, 0.5826], ["Sn", 0.1127, 0.4552, 0.9075], ["O", 0.2114, 0.0507, 0.9563], ["O", 0.4045, 0.0861, 0.641], ["O", 0.9849, 0.9666, 0.9095], ["O", 0.0587, 0.2473, 0.8115], ["O", 0.1571, 0.0624, 0.6582], ["O", 0.1811, 0.0836, 0.8711], ["O", 0.0344, 0.6171, 0.8866], ["O", 0.565, 0.8085, 0.873], ["O", 0.4033, 0.8496, 0.6538], ["O", 0.8222, 0.6984, 0.6756], ["Sn", 0.384, 0.8274, 0.5167], ["O", 0.7747, 0.7162, 0.4789], ["Sn", 0.0653, 0.8839, 0.5269], ["O", 0.3686, 0.1028, 0.7203], ["O", 0.7462, 0.6013, 0.9577], ["O", 0.2424, 0.4333, 0.5574], ["Sn", 0.5027, 0.7452, 0.8191], ["O", 0.8925, 0.1632, 0.8814], ["Sn", 0.133, 0.2096, 0.7525], ["O", 0.3193, 0.595, 0.6479], ["Sn", 0.6831, 0.5106, 0.8216], ["O", 0.4633, 0.9243, 0.4706], ["O", 0.8496, 0.4517, 0.8027], ["O", 0.4906, 0.6598, 0.9473], ["Sn", 0.6985, 0.009, 0.7826], ["O", 0.6083, 0.3721, 0.5451], ["O", 0.4061, 0.8899, 0.5765], ["O", 0.6483, 0.0914, 0.872], ["O", 0.1186, 0.6164, 0.4254], ["O", 0.1652, 0.2782, 0.9051], ["Sn", 0.6646, 0.3855, 0.7232], ["O", 0.9177, 0.3664, 0.6217], ["O", 0.8108, 0.9203, 0.7449], ["Sn", 0.2241, 0.9274, 0.8444], ["Sn", 0.591, 0.232, 0.8286], ["Sn", 0.0812, 0.121, 0.9212], ["O", 0.3207, 0.7865, 0.8089], ["O", 0.018, 0.446, 0.9586], ["O", 0.0254, 0.7606, 0.7388], ["Sn", 0.5274, 0.9687, 0.6142], ["O", 0.8776, 0.873, 0.4252], ["O", 0.1486, 0.3768, 0.6451], ["Sn", 0.4421, 0.2236, 0.6793], ["Sn", 0.583, 0.5503, 0.5378], ["O", 0.3073, 0.6882, 0.479], ["Sn", 0.2838, 0.5029, 0.7998], ["Sn", 0.8892, 0.2772, 0.8315], ["Sn", 0.6648, 0.7088, 0.9161], ["O", 0.7268, 0.9726, 0.5179], ["O", 0.9023, 0.7944, 0.5454], ["O", 0.6278, 0.9647, 0.6679], ["La", 0.4347, 0.4862, 0.903], ["O", 0.9381, 0.5107, 0.4685], ["Sn", 0.9706, 0.4031, 0.6785], ["O", 0.7507, 0.6128, 0.5481], ["Sn", 0.9979, 0.7404, 0.6782], ["Sn", 0.0713, 0.3965, 0.5892], ["Sn", 0.8118, 0.9904, 0.8878], ["Sn", 0.2178, 0.2893, 0.5173], ["Sn", 0.4779, 0.4974, 0.6451], ["O", 0.0335, 0.5494, 0.5575], ["O", 0.2382, 0.4405, 0.8585], ["O", 0.2742, 0.3285, 0.7856], ["O", 0.5483, 0.7348, 0.5246], ["Sn", 0.2962, 0.9721, 0.6819], ["O", 0.2522, 0.0941, 0.798], ["O", 0.3666, 0.3511, 0.9785], ["O", 0.6171, 0.107, 0.4451], ["O", 0.7634, 0.1811, 0.7975], ["O", 0.5348, 0.1679, 0.9599], ["O", 0.6041, 0.3846, 0.7834], ["O", 0.8768, 0.697, 0.8175], ["O", 0.6044, 0.2335, 0.7017], ["O", 0.8272, 0.365, 0.9893], ["La", 0.8267, 0.1303, 0.5345], ["O", 0.1418, 0.8306, 0.5861], ["O", 0.2886, 0.8941, 0.7388], ["O", 0.7081, 0.3418, 0.8584], ["O", 0.5476, 0.1195, 0.7825], ["O", 0.5473, 0.8917, 0.7801], ["O", 0.1646, 0.4537, 0.4819], ["O", 0.4001, 0.9764, 0.8447], ["O", 0.1822, 0.82, 0.8897], ["O", 0.5387, 0.5215, 0.4775], ["O", 0.9943, 0.9966, 0.482], ["O", 0.0533, 0.5731, 0.6717], ["O", 0.1291, 0.6031, 0.8009], ["Sn", 0.4005, 0.0094, 0.7775], ["O", 0.2488, 0.5224, 0.9428], ["O", 0.2313, 0.9175, 0.5083], ["Sn", 0.0676, 0.963, 0.6196], ["O", 0.5995, 0.8483, 0.9528], ["O", 0.8388, 0.3774, 0.7177], ["Sn", 0.9779, 0.5585, 0.8305], ["O", 0.9694, 0.2072, 0.9604], ["O", 0.3795, 0.8786, 0.9734], ["O", 0.6344, 0.5669, 0.8778], ["O", 0.1976, 0.2016, 0.4653], ["O", 0.0632, 0.2647, 0.5479], ["O", 0.1634, 0.8127, 0.6635], ["Sn", 0.1954, 0.7525, 0.7643], ["La", 0.7384, 0.254, 0.93], ["La", 0.4873, 0.0011, 0.9116], ["O", 0.0739, 0.7109, 0.5015], ["O", 0.3802, 0.3639, 0.4461], ["O", 0.3148, 0.6818, 0.5578], ["Sn", 0.241, 0.2436, 0.8439], ["O", 0.4314, 0.2642, 0.8584], ["O", 0.6058, 0.5145, 0.6869], ["Sn", 0.2214, 0.4914, 0.6898], ["Sn", 0.91, 0.6277, 0.5161], ["Sn", 0.5023, 0.2517, 0.5691], ["O", 0.8797, 0.8702, 0.9895], ["O", 0.2789, 0.5972, 0.7412], ["O", 0.6725, 0.849, 0.5978]]}, "structure_after_r2scan": {"lattice_angstrom": [[11.106, 0.0, 0.0], [0.0, 11.106, 0.0], [0.0, 0.0, 32.352]], "sites_fractional": [["Si", 0.9792, 0.9752, 0.4317], ["Ge", 0.2719, 0.266, 0.4235], ["Si", 0.0624, 0.4981, 0.4452], ["Ge", 0.2428, 0.7214, 0.4267], ["Si", 0.5229, 0.0057, 0.4336], ["Ge", 0.731, 0.2227, 0.4301], ["Si", 0.4826, 0.4699, 0.4348], ["Ge", 0.7715, 0.7579, 0.4262], ["Si", 0.1172, 0.377, 0.3861], ["Ge", 0.3877, 0.1146, 0.3869], ["Si", 0.1292, 0.8785, 0.3905], ["Ge", 0.3897, 0.6124, 0.3869], ["Si", 0.6193, 0.3688, 0.39], ["Ge", 0.8825, 0.123, 0.3883], ["Si", 0.6206, 0.871, 0.3865], ["Ge", 0.8784, 0.6195, 0.3821], ["Si", 0.0001, 0.2485, 0.344], ["Ge", 0.2481, 0.0001, 0.3445], ["Si", 0.0088, 0.7522, 0.3447], ["Ge", 0.2468, 0.5004, 0.3436], ["Si", 0.5034, 0.2481, 0.3439], ["Ge", 0.7492, 0.9993, 0.3445], ["Si", 0.5023, 0.7465, 0.3438], ["Ge", 0.7423, 0.4924, 0.3444], ["Si", 0.1223, 0.125, 0.3004], ["Ge", 0.3778, 0.375, 0.3004], ["Si", 0.1223, 0.625, 0.3004], ["Ge", 0.3778, 0.875, 0.3004], ["Si", 0.6223, 0.125, 0.3004], ["Ge", 0.8778, 0.375, 0.3004], ["Si", 0.6223, 0.625, 0.3004], ["Ge", 0.8778, 0.875, 0.3004], ["Si", 0.0027, 0.0, 0.2575], ["Ge", 0.2472, 0.25, 0.2575], ["Si", 0.0027, 0.5, 0.2575], ["Ge", 0.2472, 0.75, 0.2575], ["Si", 0.5027, 0.0, 0.2575], ["Ge", 0.7472, 0.25, 0.2575], ["Si", 0.5027, 0.5, 0.2575], ["Ge", 0.7472, 0.75, 0.2575], ["Si", 0.1223, 0.375, 0.2146], ["Ge", 0.3778, 0.125, 0.2146], ["Si", 0.1223, 0.875, 0.2146], ["Ge", 0.3778, 0.625, 0.2146], ["Si", 0.6223, 0.375, 0.2146], ["Ge", 0.8778, 0.125, 0.2146], ["Si", 0.6223, 0.875, 0.2146], ["Ge", 0.8778, 0.625, 0.2146], ["Si", 0.0027, 0.25, 0.1716], ["Ge", 0.2472, 0.0, 0.1716], ["Si", 0.0027, 0.75, 0.1716], ["Ge", 0.2472, 0.5, 0.1716], ["Si", 0.5027, 0.25, 0.1716], ["Ge", 0.7472, 0.0, 0.1716], ["Si", 0.5027, 0.75, 0.1716], ["Ge", 0.7472, 0.5, 0.1716], ["Si", 0.1223, 0.125, 0.1287], ["Ge", 0.3778, 0.375, 0.1287], ["Si", 0.1223, 0.625, 0.1287], ["Ge", 0.3778, 0.875, 0.1287], ["Si", 0.6223, 0.125, 0.1287], ["Ge", 0.8778, 0.375, 0.1287], ["Si", 0.6223, 0.625, 0.1287], ["Ge", 0.8778, 0.875, 0.1287], ["Si", 0.0001, 0.0076, 0.0852], ["Ge", 0.247, 0.2443, 0.0835], ["Si", 0.0067, 0.5008, 0.0866], ["Ge", 0.2465, 0.7493, 0.084], ["Si", 0.4977, 0.0067, 0.086], ["Ge", 0.7397, 0.2564, 0.0838], ["Si", 0.495, 0.5091, 0.0843], ["Ge", 0.7464, 0.7499, 0.0867], ["Si", 0.1193, 0.3768, 0.0413], ["Ge", 0.4, 0.1458, 0.0391], ["Si", 0.126, 0.8865, 0.0432], ["Ge", 0.3857, 0.6412, 0.0365], ["Si", 0.6105, 0.3855, 0.0406], ["Ge", 0.8495, 0.1083, 0.0416], ["Si", 0.6114, 0.8711, 0.046], ["Ge", 0.8882, 0.6319, 0.0463], ["Si", 0.9814, 0.3405, 0.9864], ["Ge", 0.2791, 0.9952, 0.001], ["Si", 0.9812, 0.7811, 0.0057], ["Ge", 0.2722, 0.4824, 0.9983], ["Si", 0.5048, 0.3027, 0.9827], ["Ge", 0.7441, 0.9593, 0.9914], ["Si", 0.4987, 0.7868, 0.9865], ["Ge", 0.7554, 0.5156, 0.0036], ["O", 0.5763, 0.3906, 0.9469], ["Sn", 0.7619, 0.8715, 0.6557], ["O", 0.3551, 0.2137, 0.5424], ["O", 0.9978, 0.0346, 0.5643], ["O", 0.4897, 0.338, 0.625], ["O", 0.1048, 0.424, 0.725], ["Sn", 0.1967, 0.602, 0.5232], ["Sn", 0.9275, 0.8575, 0.7848], ["O", 0.6457, 0.6756, 0.7935], ["O", 0.8284, 0.813, 0.9], ["O", 0.8209, 0.9631, 0.8242], ["O", 0.9406, 0.9269, 0.6514], ["O", 0.384, 0.4085, 0.6911], ["O", 0.795, 0.2524, 0.4779], ["O", 0.9805, 0.4232, 0.8668], ["O", 0.0511, 0.7286, 0.9658], ["Sn", 0.7167, 0.8135, 0.5371], ["O", 0.4387, 0.5872, 0.8305], ["O", 0.752, 0.0461, 0.9433], ["Sn", 0.3024, 0.7779, 0.6138], ["O", 0.5224, 0.5917, 0.5921], ["Sn", 0.0189, 0.7944, 0.911], ["O", 0.1027, 0.8891, 0.8036], ["O", 0.6068, 0.1224, 0.5797], ["Sn", 0.1184, 0.4675, 0.9074], ["O", 0.2282, 0.0584, 0.9532], ["O", 0.4153, 0.1038, 0.6398], ["O", 0.9883, 0.9771, 0.9106], ["O", 0.0656, 0.2652, 0.8105], ["O", 0.1701, 0.0834, 0.6563], ["O", 0.1747, 0.0952, 0.8679], ["O", 0.0421, 0.6297, 0.8862], ["O", 0.5688, 0.8231, 0.8767], ["O", 0.416, 0.8688, 0.6528], ["O", 0.8386, 0.7228, 0.6736], ["Sn", 0.3837, 0.8376, 0.5164], ["O", 0.7748, 0.7255, 0.4796], ["Sn", 0.0636, 0.8934, 0.5267], ["O", 0.3799, 0.1183, 0.7193], ["O", 0.7561, 0.6026, 0.9576], ["O", 0.2466, 0.4492, 0.5565], ["Sn", 0.5122, 0.7636, 0.821], ["O", 0.9, 0.1766, 0.8817], ["Sn", 0.1456, 0.2355, 0.7523], ["O", 0.33, 0.6154, 0.648], ["Sn", 0.6874, 0.5265, 0.823], ["O", 0.4611, 0.9338, 0.4705], ["O", 0.8538, 0.469, 0.8036], ["O", 0.5065, 0.6774, 0.9508], ["Sn", 0.7052, 0.03, 0.7783], ["O", 0.6014, 0.3802, 0.541], ["O", 0.412, 0.9032, 0.5754], ["O", 0.6505, 0.1099, 0.8725], ["O", 0.1156, 0.6209, 0.4249], ["O", 0.17, 0.2885, 0.9044], ["Sn", 0.6694, 0.4095, 0.724], ["O", 0.9234, 0.3943, 0.6238], ["O", 0.8199, 0.937, 0.7421], ["Sn", 0.2282, 0.9348, 0.847], ["Sn", 0.5964, 0.2473, 0.8297], ["Sn", 0.0895, 0.1298, 0.9214], ["O", 0.3274, 0.799, 0.8114], ["O", 0.0168, 0.449, 0.9563], ["O", 0.0376, 0.783, 0.7382], ["Sn", 0.5348, 0.9821, 0.6135], ["O", 0.8772, 0.8757, 0.4238], ["O", 0.1564, 0.3996, 0.6455], ["Sn", 0.4535, 0.2394, 0.679], ["Sn", 0.5824, 0.5589, 0.5351], ["O", 0.3053, 0.6967, 0.4788], ["Sn", 0.2942, 0.5226, 0.8013], ["Sn", 0.8962, 0.2925, 0.8319], ["Sn", 0.6737, 0.7182, 0.9185], ["O", 0.7215, 0.9763, 0.5164], ["O", 0.9022, 0.8025, 0.546], ["O", 0.6401, 0.9914, 0.6662], ["La", 0.4401, 0.4988, 0.9065], ["O", 0.9356, 0.5167, 0.4692], ["Sn", 0.9773, 0.4352, 0.6799], ["O", 0.7505, 0.618, 0.5475], ["Sn", 0.013, 0.7686, 0.6774], ["Sn", 0.0761, 0.4145, 0.5907], ["Sn", 0.8182, 0.0037, 0.8856], ["Sn", 0.2172, 0.3018, 0.5186], ["Sn", 0.4855, 0.5135, 0.6441], ["O", 0.0351, 0.5623, 0.5571], ["O", 0.2464, 0.4562, 0.8596], ["O", 0.2795, 0.3513, 0.7856], ["O", 0.5479, 0.7435, 0.524], ["Sn", 0.3051, 0.9877, 0.6817], ["O", 0.2623, 0.1241, 0.7963], ["O", 0.3693, 0.3611, 0.9779], ["O", 0.6169, 0.1116, 0.4447], ["O", 0.7699, 0.2002, 0.7978], ["O", 0.5419, 0.1752, 0.9598], ["O", 0.608, 0.4048, 0.7839], ["O", 0.8897, 0.7154, 0.8174], ["O", 0.6139, 0.255, 0.7027], ["O", 0.8343, 0.3652, 0.9912], ["La", 0.818, 0.1367, 0.5324], ["O", 0.1419, 0.8516, 0.588], ["O", 0.2985, 0.9132, 0.7398], ["O", 0.7136, 0.3575, 0.8593], ["O", 0.5511, 0.1401, 0.7827], ["O", 0.551, 0.9103, 0.7821], ["O", 0.1621, 0.4627, 0.4819], ["O", 0.3991, 0.9966, 0.8461], ["O", 0.1866, 0.8308, 0.8928], ["O", 0.5389, 0.5335, 0.4749], ["O", 0.992, 0.0005, 0.4808], ["O", 0.0661, 0.5997, 0.6714], ["O", 0.1377, 0.618, 0.8006], ["Sn", 0.4058, 0.0294, 0.7786], ["O", 0.2508, 0.5331, 0.9446], ["O", 0.2303, 0.9272, 0.5092], ["Sn", 0.0744, 0.9955, 0.6167], ["O", 0.6232, 0.8604, 0.9586], ["O", 0.8439, 0.4076, 0.7178], ["Sn", 0.9857, 0.5736, 0.8297], ["O", 0.9838, 0.2063, 0.9653], ["O", 0.3951, 0.892, 0.9756], ["O", 0.639, 0.5808, 0.8795], ["O", 0.1988, 0.2093, 0.4679], ["O", 0.0676, 0.2773, 0.5518], ["O", 0.1841, 0.831, 0.6654], ["Sn", 0.2058, 0.7701, 0.7646], ["La", 0.7377, 0.2632, 0.9306], ["La", 0.4926, 0.0127, 0.9129], ["O", 0.0717, 0.7216, 0.5005], ["O", 0.3785, 0.3711, 0.4473], ["O", 0.3086, 0.6987, 0.558], ["Sn", 0.2472, 0.2585, 0.8436], ["O", 0.4346, 0.2822, 0.8584], ["O", 0.6102, 0.5363, 0.6865], ["Sn", 0.2319, 0.5134, 0.6902], ["Sn", 0.9098, 0.6368, 0.5159], ["Sn", 0.5022, 0.2621, 0.5691], ["O", 0.8715, 0.8629, 0.9873], ["O", 0.291, 0.6151, 0.7419], ["O", 0.6795, 0.8615, 0.5988]]}, "definitions": "The barrier for holes is the channel's valence edge less the insulator's, and that for electrons is the insulator's conduction edge less the channel's. By our own rule, the glass's valence edge passes over one filled level for every 20 anions, which in oxides usually puts it 0.2 to 0.7 eV under the highest, and with nitrogen can put it further. Its conduction edge passes over up to as many empty levels that are spread over fewer than ten atoms.", "run_times": ["r²SCAN and HSE06 on the channel's crystal in our DFT code (8 atoms): 40 s on 16 vCPUs (AMD EPYC).", "melt, quench and vibrations of the glass with PET-MAD, 6 runs (109 atoms): 833 to 1,962 s each on 4 vCPUs (AMD EPYC, Intel Xeon).", "r²SCAN relaxation of the glass in our DFT code, 6 runs (109 atoms): 320 to 971 s each on 16 vCPUs (Intel Xeon).", "levels of the glass in our DFT code, once with HSE06 and twice with dielectric-dependent PBE0, 6 runs (109 atoms): 353 to 1,019 s each on 16 vCPUs (AMD EPYC, Intel Xeon).", "melt and quench of the insulator on the channel with PET-MAD, 10 runs (228 atoms): 591 to 2,009 s each on 16 vCPUs (AMD EPYC, Intel Xeon).", "r²SCAN relaxation of the stack in our DFT code, 10 runs (228 atoms): 285 to 948 s each on 16 vCPUs (AMD EPYC, Intel Xeon)."]}